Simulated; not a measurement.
{"material": "amorphous SiO₂/largely crystalline HfO₂ with an oxide layer of 75% Ti and 25% Sn", "family": "dipole layers between amorphous silica and largely crystalline hafnia", "design": {"dopant": "Sn", "codopant": "Ti", "share": 75}, "added_cations_1e14_per_cm2": {"Sn": 1.81, "Ti": 5.44}, "method": "Learned potentials made this structure. NEP89 quenched the two films, and PET-MAD relaxed them, and then, with every mass set to 25 u, melted the middle of the stack at 5000 K, held it at 3200 K for 4.5 ps, cooled it to 1400 K in 9 ps and then to 100 K, and relaxed it. r²SCAN at 500 eV (PAW, Γ point, dipole correction) then relaxed it for up to 12 steps, towards 0.12 eV/Å. Atoms tagged 0 stayed where the potentials put them, and those tagged 2 moved as one body. The undoped stacks' and crystalline oxides' values were calculated beforehand in the DFT code, with the same PAW files. A threshold shift is the vacuum step of a blank, which is the same stack with a layer of HfO₂, less this stack's.", "check_against_measurements": "This method missed its check: for six elements, differences between mean shifts were 0.32 V off, where 0.25 was allowed and predicting no change gives 0.44. That supports a large change's direction, and not its size. The other quantities are unchecked. No measured shift was compared for Sn. Measured with Ti alone, in other stacks: about +0.25 V for 1 nm of its oxide (Maeng et al., Applied Physics Letters 96, 082905, 2010).", "limits": "There is no silicon channel, gate metal or fixed charge, and the layer was put at the interface by hand. The potentials have no explicit long-range electrostatics. PET-MAD's energies favour large dipoles more than r²SCAN's do, so it probably exaggerates differences between layers. The slab's free faces can set its gap. The melt's height is fixed by an assumed volume for each oxide, which the added thickness mostly repeats.", "note": "This is one small glass. Its step scatters from glass to glass by 0.6 to 1.2 V, depending on the layer, so only the mean of many is a prediction. A state's shares are as the DFT code divides it among the atoms, and another division would give other shares.", "zero_of_the_shifts": "The blank only adds HfO₂ to HfO₂, which should shift nothing, yet its vacuum step lies 0.26 ± 0.05 V from that of the stack with no layer, for an unknown cause. So the zero of these shifts is unsure by about that much, and those from the blank were mostly more negative than the measured ones. This layer's mean shift is negative from the blank and positive from the stack with no layer, so the calculation doesn't show which way it moves a threshold.", "threshold_shift_of_all_cells_V": {"mean": -0.15, "standard_error": 0.065, "cells": 123, "mean_from_the_stack_with_no_layer": 0.126}, "r2SCAN": {"vacuum_step_hafnia_less_silica_eV": -1.514, "slab_gap_eV": 3.196, "highest_filled_state_shares": {"O": 0.95, "Si": 0.0, "Hf": 0.05, "Ti": 0.0, "Sn": 0.0}, "lowest_empty_state_shares": {"O": 0.2, "Si": 0.0, "Hf": 0.05, "Ti": 0.76, "Sn": 0.0}, "threshold_shift_V": -0.131, "largest_force_left_eV_per_angstrom": 0.07, "dopants": {"Sn": {"effective_coordination_number": 4.56, "oxygen_bond_angstrom": 1.993, "share_of_its_oxygens_on_Si": 0.11, "share_of_its_oxygens_on_Hf": 0.78}, "Ti": {"effective_coordination_number": 4.08, "oxygen_bond_angstrom": 1.837, "share_of_its_oxygens_on_Si": 0.36, "share_of_its_oxygens_on_Hf": 0.52}}, "Si_O_Si_bridges": 41, "oxygens_on_one_Si": 14, "O_O_bonds": 0}, "structure_from_the_learned_potentials": {"cell_angstrom": [10.5, 10.5, 29.0], "elements": "O O O O O O Si Si Si O O O Si O Si Si Si Si O O O O O Si O O O Si O O Si O O O Si O O O Si O O Si O O O O O Si Si O Si O O O O O Si O O Si O Si O Si Si Si O O Si O O O O Hf Hf O Hf Hf O O Hf O O O Hf O O O O O O O Hf O Hf O O O O O Hf Hf O O O Hf Hf Hf O Hf O Hf O O O Hf O Hf O O O O O Hf O O O O O Hf O O Hf O Hf O O O Hf O O Hf Hf O Ti O Ti O O O O Sn Ti Ti O Ti O O O O O O Sn O Ti O O O", "tags": "110011000000110100011000011101011011011011000001000010111000010101010111122221121222212121222121212221222112111121121212212111122212111111112212111111111111111111111111", "positions_angstrom": [[1.433, 3.732, 13.613], [3.839, 4.863, 10.507], [2.245, 6.961, 5.923], [9.739, 0.756, 5.136], [1.194, 2.075, 11.391], [7.834, 10.087, 9.211], [4.377, 3.445, 6.704], [8.325, 4.834, 6.485], [2.793, 5.748, 6.851], [3.972, 4.904, 6.072], [1.731, 2.239, 8.774], [9.006, 8.667, 5.464], [5.654, 0.943, 12.028], [0.63, 5.506, 11.76], [6.05, 4.673, 8.712], [8.465, 0.618, 12.74], [5.438, 9.182, 6.541], [8.047, 7.608, 6.261], [8.058, 1.578, 6.907], [0.368, 5.274, 19.004], [3.551, 7.355, 10.692], [2.16, 9.079, 7.674], [0.265, 2.458, 6.713], [9.608, 6.411, 8.496], [4.755, 3.789, 8.265], [9.791, 1.361, 9.663], [2.816, 5.882, 12.994], [2.354, 9.528, 13.943], [3.973, 8.956, 5.865], [6.547, 3.92, 10.064], [6.451, 1.424, 6.785], [4.691, 2.166, 11.594], [8.838, 4.274, 12.024], [10.213, 9.863, 7.343], [9.879, 4.903, 10.961], [10.431, 3.814, 9.906], [1.187, 9.284, 5.266], [5.615, 6.172, 9.2], [4.628, 0.311, 15.04], [9.506, 5.06, 7.597], [9.277, 6.092, 10.036], [1.322, 5.309, 13.207], [5.422, 9.258, 8.184], [1.712, 4.614, 7.323], [3.032, 2.526, 6.591], [6.487, 8.022, 6.134], [5.645, 2.652, 6.073], [4.035, 6.253, 9.617], [9.346, 2.083, 6.047], [3.34, 6.514, 8.164], [2.411, 8.58, 6.138], [6.914, 4.845, 7.332], [8.936, 10.159, 11.545], [8.411, 7.38, 7.87], [0.083, 9.422, 9.731], [9.837, 1.39, 13.285], [0.566, 2.334, 9.932], [0.404, 7.352, 8.267], [8.251, 6.157, 5.548], [1.647, 2.975, 7.345], [6.047, 0.08, 5.981], [3.493, 7.201, 12.324], [5.942, 1.275, 8.318], [9.26, 10.362, 9.967], [10.173, 9.781, 5.722], [6.208, 10.363, 9.151], [8.738, 3.546, 5.563], [5.688, 10.443, 10.713], [0.667, 8.96, 8.287], [5.213, 0.404, 13.494], [2.587, 8.45, 12.789], [2.193, 0.479, 13.251], [6.747, 2.206, 17.884], [2.066, 4.554, 22.331], [9.063, 4.548, 22.337], [0.314, 0.413, 22.04], [0.319, 7.138, 23.433], [5.751, 5.916, 17.916], [5.623, 9.671, 20.177], [7.317, 5.664, 22.053], [0.213, 7.348, 15.779], [7.317, 0.414, 22.046], [5.568, 5.994, 23.864], [0.298, 3.135, 21.849], [3.815, 1.885, 23.432], [7.326, 4.708, 18.119], [2.064, 0.745, 23.85], [2.112, 3.858, 20.08], [5.563, 3.182, 23.817], [2.009, 9.52, 20.258], [2.074, 8.438, 23.796], [3.833, 8.387, 21.844], [0.31, 1.886, 23.432], [1.896, 3.807, 17.017], [3.824, 7.14, 23.432], [3.771, 1.562, 15.589], [9.07, 8.435, 23.81], [5.902, 4.382, 12.86], [2.07, 5.998, 23.856], [2.057, 3.185, 23.799], [5.569, 9.8, 22.328], [0.133, 3.21, 19.566], [9.066, 0.74, 23.857], [3.818, 0.414, 22.038], [5.574, 8.436, 23.807], [9.567, 0.251, 18.626], [9.955, 0.124, 15.1], [5.569, 4.549, 22.34], [4.068, 9.612, 18.159], [7.323, 8.37, 19.64], [7.457, 10.0, 18.256], [7.268, 3.11, 19.742], [5.56, 0.74, 23.855], [8.972, 1.806, 19.747], [5.611, 1.843, 20.044], [7.313, 1.886, 23.439], [4.024, 4.898, 18.37], [9.065, 9.799, 22.33], [5.311, 5.972, 15.983], [9.072, 5.992, 23.861], [3.823, 3.136, 21.851], [1.845, 6.872, 16.704], [3.821, 5.662, 22.048], [3.841, 8.465, 19.701], [3.746, 1.844, 18.32], [5.69, 4.39, 20.222], [9.459, 6.272, 16.848], [9.056, 3.183, 23.815], [7.311, 3.133, 21.854], [2.067, 9.804, 22.324], [0.266, 9.075, 18.308], [0.315, 5.661, 22.047], [4.04, 3.261, 19.733], [8.831, 7.022, 19.577], [5.436, 0.552, 18.467], [0.775, 1.504, 18.466], [8.934, 4.311, 20.238], [5.4, 7.162, 19.527], [2.22, 1.947, 16.866], [2.203, 7.154, 19.466], [0.313, 8.385, 21.847], [7.321, 7.14, 23.439], [2.112, 5.497, 18.048], [7.323, 8.384, 21.849], [7.657, 4.301, 13.411], [7.643, 5.906, 14.124], [5.94, 6.643, 14.39], [6.959, 7.591, 17.653], [0.937, 9.169, 14.736], [0.455, 6.16, 14.264], [9.073, 9.549, 20.224], [7.266, 9.102, 16.342], [0.711, 8.287, 19.832], [5.159, 3.87, 11.276], [7.94, 3.156, 14.821], [9.102, 5.595, 18.452], [7.202, 1.514, 12.249], [3.591, 9.536, 14.989], [9.237, 8.909, 16.031], [0.934, 1.472, 15.344], [9.576, 3.624, 17.772], [6.418, 8.26, 14.82], [8.181, 2.823, 16.692], [9.043, 0.965, 16.707], [1.158, 1.979, 13.198], [8.187, 10.334, 14.114], [5.825, 0.087, 16.188], [4.984, 7.145, 12.901]]}, "structure_after_r2SCAN": {"cell_angstrom": [10.5, 10.5, 29.0], "elements": "O O O O O O Si Si Si O O O Si O Si Si Si Si O O O O O Si O O O Si O O Si O O O Si O O O Si O O Si O O O O O Si Si O Si O O O O O Si O O Si O Si O Si Si Si O O Si O O O O Hf Hf O Hf Hf O O Hf O O O Hf O O O O O O O Hf O Hf O O O O O Hf Hf O O O Hf Hf Hf O Hf O Hf O O O Hf O Hf O O O O O Hf O O O O O Hf O O Hf O Hf O O O Hf O O Hf Hf O Ti O Ti O O O O Sn Ti Ti O Ti O O O O O O Sn O Ti O O O", "tags": "110011000000110100011000011101011011011011000001000010111000010101010111122221121222212121222121212221222112111121121212212111122212111111112212111111111111111111111111", "positions_angstrom": [[1.664, 3.874, 13.534], [3.905, 4.932, 10.503], [2.245, 6.961, 5.923], [9.739, 0.756, 5.136], [1.264, 2.179, 11.351], [7.858, 10.091, 9.225], [4.377, 3.445, 6.704], [8.325, 4.834, 6.485], [2.793, 5.748, 6.851], [3.972, 4.904, 6.072], [1.731, 2.239, 8.774], [9.006, 8.667, 5.464], [5.776, 1.019, 11.981], [0.823, 5.527, 11.605], [6.05, 4.673, 8.712], [8.581, 0.725, 12.734], [5.438, 9.182, 6.541], [8.047, 7.608, 6.261], [8.058, 1.578, 6.907], [0.658, 5.546, 18.835], [3.686, 7.47, 10.627], [2.16, 9.079, 7.674], [0.265, 2.458, 6.713], [9.608, 6.411, 8.496], [4.755, 3.789, 8.265], [9.805, 1.367, 9.705], [2.977, 6.055, 12.908], [2.581, 9.726, 13.869], [3.973, 8.956, 5.865], [6.577, 3.955, 10.068], [6.451, 1.424, 6.785], [4.783, 2.235, 11.605], [9.004, 4.339, 12.028], [10.213, 9.863, 7.343], [9.995, 4.945, 10.915], [10.432, 3.833, 9.836], [1.187, 9.284, 5.266], [5.653, 6.196, 9.15], [4.821, 0.486, 14.99], [9.506, 5.06, 7.597], [9.307, 6.124, 10.045], [1.502, 5.428, 13.069], [5.422, 9.258, 8.184], [1.712, 4.614, 7.323], [3.032, 2.526, 6.591], [6.487, 8.022, 6.134], [5.645, 2.652, 6.073], [4.088, 6.306, 9.591], [9.346, 2.083, 6.047], [3.34, 6.514, 8.164], [2.411, 8.58, 6.138], [6.914, 4.845, 7.332], [8.988, 10.169, 11.589], [8.411, 7.38, 7.87], [0.097, 9.424, 9.735], [10.005, 1.475, 13.217], [0.571, 2.36, 9.914], [0.404, 7.352, 8.267], [8.251, 6.157, 5.548], [1.647, 2.975, 7.345], [6.047, 0.08, 5.981], [3.684, 7.361, 12.257], [5.942, 1.275, 8.318], [9.276, 10.363, 9.997], [10.173, 9.781, 5.722], [6.23, 10.365, 9.141], [8.738, 3.546, 5.563], [5.736, 10.486, 10.704], [0.667, 8.96, 8.287], [5.396, 0.478, 13.452], [2.834, 8.642, 12.728], [2.459, 0.675, 13.168], [7.024, 2.465, 17.76], [2.369, 4.872, 22.184], [9.366, 4.866, 22.19], [0.617, 0.73, 21.892], [0.622, 7.455, 23.286], [6.04, 6.184, 17.83], [5.91, 9.975, 20.031], [7.62, 5.981, 21.905], [0.413, 7.529, 15.566], [7.62, 0.732, 21.899], [5.871, 6.312, 23.716], [0.601, 3.452, 21.701], [4.118, 2.202, 23.285], [7.614, 4.96, 17.963], [2.367, 1.062, 23.702], [2.399, 4.159, 19.945], [5.866, 3.5, 23.67], [2.325, 9.839, 20.108], [2.377, 8.755, 23.648], [4.136, 8.704, 21.697], [0.613, 2.204, 23.284], [2.184, 4.06, 16.886], [4.127, 7.457, 23.285], [4.005, 1.781, 15.48], [9.373, 8.752, 23.662], [6.028, 4.503, 12.839], [2.373, 6.315, 23.708], [2.36, 3.502, 23.651], [5.872, 10.117, 22.181], [0.435, 3.501, 19.432], [9.369, 1.057, 23.71], [4.121, 0.732, 21.89], [5.877, 8.754, 23.66], [9.833, 0.551, 18.515], [10.186, 0.322, 15.025], [5.872, 4.866, 22.193], [4.337, 9.892, 18.03], [7.605, 8.663, 19.492], [7.757, 10.272, 18.113], [7.556, 3.387, 19.615], [5.863, 1.057, 23.708], [9.269, 2.102, 19.635], [5.889, 2.146, 19.923], [7.616, 2.203, 23.292], [4.288, 5.203, 18.246], [9.368, 10.116, 22.183], [5.533, 6.226, 15.912], [9.375, 6.31, 23.714], [4.126, 3.453, 21.704], [2.051, 7.11, 16.488], [4.124, 5.979, 21.9], [4.145, 8.745, 19.566], [4.016, 2.135, 18.198], [5.993, 4.699, 20.057], [9.668, 6.498, 16.675], [9.359, 3.5, 23.668], [7.614, 3.45, 21.707], [2.37, 10.121, 22.177], [0.578, 9.41, 18.16], [0.618, 5.978, 21.899], [4.323, 3.568, 19.589], [9.072, 7.298, 19.39], [5.699, 0.838, 18.35], [1.062, 1.786, 18.356], [9.224, 4.61, 20.083], [5.695, 7.445, 19.428], [2.473, 2.198, 16.766], [2.495, 7.471, 19.262], [0.616, 8.703, 21.7], [7.624, 7.457, 23.292], [2.383, 5.785, 17.868], [7.626, 8.701, 21.702], [7.78, 4.47, 13.36], [7.822, 6.082, 14.053], [6.148, 6.866, 14.322], [7.172, 7.894, 17.512], [1.139, 9.359, 14.597], [0.594, 6.291, 14.084], [9.368, 9.826, 20.082], [7.517, 9.384, 16.182], [1.034, 8.627, 19.673], [5.221, 3.949, 11.305], [8.089, 3.286, 14.72], [9.38, 5.857, 18.304], [7.328, 1.597, 12.172], [3.762, 9.729, 14.98], [9.488, 9.11, 15.943], [1.171, 1.657, 15.247], [9.874, 3.881, 17.619], [6.649, 8.485, 14.704], [8.453, 3.084, 16.58], [9.311, 1.228, 16.602], [1.349, 2.122, 13.145], [8.316, 10.552, 14.174], [6.04, 0.311, 16.11], [5.182, 7.297, 12.813]]}, "run_times": ["melt and quench of 2 cells with the learned potential PET-MAD, 64 runs (168 atoms): 2,200 to 5,316 s each on 4 vCPUs (AMD EPYC, Intel Xeon).", "r²SCAN relaxation, 128 runs (168 atoms): 105 to 1,274 s each on 16 vCPUs (AMD EPYC, Intel Xeon).", "HSE06 single point, 4 runs (168 atoms): 670 to 1,073 s each on 16 vCPUs (AMD EPYC, Intel Xeon)."]}